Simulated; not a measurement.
{"formula": "MgZr(SO4)3", "space_group": "R3c", "property": "electronic permittivity and Born charges", "method": {"name": "HSE06 perturbation theory, with the ions held, on the structure from r²SCAN", "program": "dft", "known_error": "In our tests of HSE06 on 19 crystals without moments, the electronic permittivity was typically 2% from the measured one, and at worst 35% too low."}, "notes": ["The indices and the reflectance, at normal incidence, hold well below the gap and above the vibrations, and the polarisability is by Clausius and Mossotti's relation. A single permittivity is a mean over directions, and the single index and the reflectance follow from the mean electronic permittivity. The principal indices are listed lowest first, and the birefringence is their spread.", "Tensors have x along a and y in the plane of a and b, and a Born tensor is that of the atom at its site's listed position, with a row for each direction of the field. An element's sites are numbered in the structure's order.", "The structure's stability wasn't tested in HSE06.", "The remaining notes are on the crystal's structure and ground state.", "The gap in r²SCAN is typically 20 to 30% too narrow, by our tests."], "values": {"electronic_permittivity": 2.45, "refractive_index": 1.56, "principal_refractive_indices": [1.552, 1.571, 1.571], "birefringence": 0.018, "reflectance_below_the_gap": 0.048, "electronic_polarisability_Å3_per_formula_unit": 19.3, "electronic_permittivity_tensor": [[2.47, 0, 0], [0, 2.47, 0], [0, 0, 2.41]], "born_charges_e": [{"site": "Mg", "mean": 2.48, "tensor": [[2.52, -0.17, 0], [0.17, 2.52, 0], [0, 0, 2.4]]}, {"site": "Zr", "mean": 5.78, "tensor": [[5.83, -0.07, 0], [0.07, 5.83, 0], [0, 0, 5.68]]}, {"site": "S", "mean": 4.1, "tensor": [[4.44, -0.48, 0.64], [-0.34, 3.93, -0.49], [1.13, -0.18, 3.93]]}, {"site": "O1", "mean": -2.06, "tensor": [[-1.29, 0.93, 0.36], [1.11, -3.45, -1.05], [0.62, -1.36, -1.45]]}, {"site": "O2", "mean": -1.38, "tensor": [[-1.23, 0.41, 0.36], [0.27, -1.27, -0.4], [0.21, -0.47, -1.65]]}, {"site": "O3", "mean": -1.96, "tensor": [[-1.31, -0.59, -0.75], [-0.8, -2.13, -1.51], [-0.77, -1.28, -2.46]]}, {"site": "O4", "mean": -1.44, "tensor": [[-1.17, -0.49, -0.26], [-0.43, -2.09, -0.33], [-0.33, -0.41, -1.07]]}]}, "structure": {"cell": {"a": 8.748, "c": 22.494}, "sites": [["Mg", "6a", 0, 0, -0.001], ["Zr", "6a", 0, 0, 0.2116], ["S", "18b", 0.0112, 0.2922, 0.1026], ["O", "18b", 0.0264, 0.2077, 0.7625], ["O", "18b", 0.0325, 0.2071, 0.0507], ["O", "18b", 0.1548, 0.4639, 0.8232], ["O", "18b", 0.1613, 0.4651, 0.1124]], "relaxed_in": "r²SCAN", "starting_structure": "a calculated one from the Materials Project"}, "ground_state": {"method": "r²SCAN", "program": "dft", "energy_above_hull_meV_per_atom": 0, "magnetic_order": "none"}, "run_times": {"this_property": ["HSE06 single point (34 atoms, 9 k-points): 27 s on 16 vCPUs (AMD EPYC).", "HSE06 DFPT permittivity and Born charges with their ground state (34 atoms, 9 k-points, further k-points of its own for the field's response): 60 s on 32 vCPUs (AMD EPYC).", "Together these used 39 vCPU-minutes."]}}